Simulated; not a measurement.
{"property": "migration barrier of a dopant or an impurity", "host": "BN", "host_structure": "hexagonal", "guest": "Pd", "defect": "interstitial Pd", "charge": 0, "unpaired_electrons": 0, "choice_of_charge": "A rough first look in r²SCAN tried the charges +2, +1 and 0. This one was taken as the lowest of those over part of the gap. It needn't be the stable one at a given Fermi level.", "definition": "The highest point of the lowest path that was found on which the guest can travel without end in at least one direction, counted from the defect's lowest form (a form is a relaxed local minimum), at a fixed charge and spin. As for diffusion in equilibrium, the path needn't pass through that form, though a guest that starts there has to get out of it first. The guest may take a host atom's site while that atom stays beside it (within 3.3 Å for the lowest form, unless the path has a lower one, and about 4.7 Å on the way, or 0.3 Å more in the larger cell). It leaves out the energy to form the defect, and any trapping at others.", "method": "Plane-wave PAW DFT in our DFT code, on the host's measured lattice (Wyckoff, Crystal Structures, volume 1, 1963), with the supercell fixed and all atoms free, but for one far atom in each layer, whose two coordinates along the layer were fixed to keep the layers in register. Forms were relaxed from many starts and joined by climbing-image elastic bands, in r²SCAN at 420 eV, in 128 sites with one mean-value k-point. The search then went on from its low forms and hops in 432 sites with the Γ point. In all it took 43 relaxations and 51 bands in r²SCAN. r²SCAN's barrier is from single points on the deciding structures, at 520 eV with one mean-value k-point. HSE06's adds to each of those the change from r²SCAN to HSE06 in the 128-site cell, where both relaxed the forms and the bands. HSE06 had no search of its own. The barrier has no spin polarisation. Single points at 420 eV, with the searches' k-points, then tested the lowest form and the highest saddle against r²SCAN's triplet and, if that lay under 2.5 eV above, against a start with opposite spins. Warnings about magnetism can come from those. There is no zero-point, thermal, spin–orbit or added dispersion term.", "known_errors": "Against measured barriers of interstitials, r²SCAN missed 13 in covalent semiconductors, mostly silicon, by 0.11 eV on average (at worst 0.75 too low); 5 of H, Li and He in TiO₂, SnO₂ and In₂O₃ by 0.42 eV on average (at worst 1.15 too low); and 10 loosely measured ones, most in nitrides, by 0.43 eV on average (at worst 1.15 too low). HSE06 did about as well. None was of a halogen or in HfO₂, ZrO₂ or Al₂O₃, and a measured barrier can include trapping or be along a harder direction. The search can miss a lower form or path. A second one, with other random starts and twice the effort, moved 3 of 97 barriers by over 0.1 eV. VASP, on the same structures, came within 0.02 eV of 18 r²SCAN barriers of closed-shell defects in hosts with a gap, on average, and 0.11 at worst.", "migration_barrier_eV": {"r2SCAN": 0.05, "HSE06": 0.04}, "r2SCAN_barrier_is_for_travel": "within the (0 0 1) plane", "directions": {"about": "These are r²SCAN's as relaxed, and those by extent count from form A. Directions and planes are in the conventional cell, and stand for their equivalents, which together may span more dimensions than one path does. All but the lowest had a lighter search, and so are upper bounds.", "r2SCAN_barriers_by_extent_of_travel_eV": {"within the (0 0 1) plane": 0.05}}, "path": {"about": "Structures and energies here are r²SCAN's as relaxed, before the final single points, and energies count from form A. A letter stands for all of a form's copies by symmetry, and a hop may be taken either way. Up to five of the lowest forms are listed, with those on the path. Other atoms than those named may lie well off their sites.", "forms": {"A": {"r2SCAN_energy_eV": 0.0, "is": "Pd between the sites. Nearest to the guest are 3 B at 2.16 to 2.30 Å, 1 N at 2.17 Å and 2 N at 2.40 Å."}}, "hops": [{"hop": 1, "between": ["A", "A"], "largest_moves": "Pd by 1.4 Å", "r2SCAN_energies_along_it_eV": [0.0, 0.05, 0.0, 0.01, 0.0], "is_the_highest": true}], "a_sequence_of_hops_that_repeats": [1], "at_the_highest_saddle": "Nearest to the guest are 2 N at 2.11 to 2.30 Å, 2 B at 2.16 to 2.25 Å and 2 B at 2.51 Å."}, "r2SCAN_as_relaxed_by_sites_in_the_supercell_eV": {"128": 0.06, "432": 0.05, "128, for the larger cell's form and saddle": 0.05}, "structures": {"about": "The cells are the host's measured ones. The atoms are those within 4.5 Å of the guest, in Å from it, as r²SCAN relaxed them. The saddle needn't lie beside the lowest form.", "space_group": "P6_3/mmc (194)", "conventional_cell_ang": [[2.504, 0.0, 0.0], [-1.252, 2.169, 0.0], [0.0, 0.0, 6.661]], "supercell_ang": [[15.024, 0.0, 0.0], [-7.512, 13.011, 0.0], [0.0, 0.0, 19.983]], "lowest_form": ["Pd 0.00 0.00 0.00", "B -0.59 -0.34 -2.06", "N -0.56 -0.32 2.07", "B -0.55 1.14 1.91", "B 0.71 -1.05 1.91", "N -0.57 1.13 -2.04", "N 0.69 -1.06 -2.04", "B 0.70 1.85 -1.93", "B 1.95 -0.33 -1.93", "B -1.81 -1.05 1.87", "N 0.72 1.87 1.97", "N 1.98 -0.32 1.97", "N -1.84 -1.07 -2.05", "N 1.95 1.12 -1.94", "B 1.97 1.13 1.93", "N -1.81 1.86 1.85", "N 0.71 -2.50 1.85", "B -1.82 1.85 -1.89", "B 0.69 -2.51 -1.89", "N -3.05 -0.32 1.79", "N -1.80 -2.49 1.79", "B -3.08 -0.33 -1.91", "B -1.82 -2.50 -1.91", "B -3.05 1.13 1.79", "B -0.55 -3.21 1.78", "N -3.07 1.12 -1.86", "N -0.57 -3.22 -1.86", "N 0.69 3.29 -1.81", "N 3.19 -1.05 -1.81", "B 0.71 3.30 1.83", "B 3.21 -1.04 1.83", "B 3.20 1.84 -1.81", "N 3.21 1.85 1.81", "B -1.80 3.30 1.77", "N -1.81 3.29 -1.79", "B 1.96 -3.21 1.77", "N 1.94 -3.22 -1.79", "B -0.56 4.01 -1.77", "B 3.19 -2.50 -1.77", "N -0.55 4.02 1.76", "N 3.21 -2.49 1.76"], "highest_saddle": ["Pd 0.00 0.00 0.00", "N -0.29 -0.17 -2.09", "B -0.33 -0.19 2.13", "B 0.98 0.57 -1.94", "N 0.94 0.55 2.03", "B -0.28 -1.62 -1.90", "B -1.55 0.57 -1.90", "N -0.31 -1.64 2.10", "N -1.58 0.55 2.10", "B 2.20 -0.18 1.90", "B 0.94 2.00 1.90", "N 2.24 -0.17 -1.95", "N 0.97 2.03 -1.95", "N 0.98 -2.34 -1.88", "N -1.54 2.02 -1.88", "B 0.94 -2.35 1.95", "B -1.57 2.00 1.95", "B 2.23 -1.61 -1.87", "B -0.28 2.74 -1.88", "N -1.54 -2.34 -1.81", "N -2.79 -0.16 -1.81", "N 2.20 -1.63 1.91", "N -0.31 2.72 1.91", "B -1.56 -2.35 1.95", "B -2.82 -0.18 1.95", "B -2.79 -1.61 -1.77", "N -2.81 -1.62 1.91", "N 3.44 0.54 1.78", "N 2.19 2.71 1.78", "B 3.48 0.56 -1.83", "B 2.22 2.73 -1.83", "B 0.97 -3.78 -1.76", "B -2.79 2.73 -1.76", "N 0.94 -3.79 1.82", "N -2.81 2.72 1.83", "B 3.45 1.99 1.75", "N 3.47 2.01 -1.79", "B -1.54 -3.78 -1.72", "B -4.04 0.56 -1.73", "N -1.56 -3.79 1.82", "N -4.07 0.55 1.82"]}, "warnings_in_any_run_including_those_set_aside": {"cutoff_below_recommended": "The cutoff of 420 eV is below the recommended 500 eV.", "neb_end_point": "The last end point has a residual force of 0.218 eV/Å, so the barrier from this end point is underestimated.", "barrier_in_doubt": "The path is highest at an end point, so it has no barrier, to the accuracy of force_tolerance.", "neb_electronic_states": "The barrier may be based on energies from two different electronic states."}, "run_times": ["a first look at one charge, with several r²SCAN relaxations side by side, in our DFT code (129 atoms): 283 s on 16 vCPUs (AMD EPYC).", "a stretch of the search, which is many r²SCAN relaxations and elastic bands, in our DFT code, 2 runs (129 to 433 atoms): 4,271 to 4,299 s each on 16 vCPUs (AMD EPYC).", "r²SCAN single point, in our DFT code, 2 runs (129 atoms): 20 to 28 s each on 16 vCPUs (AMD EPYC).", "r²SCAN single point, at the higher cutoff and on the finer mesh, in our DFT code, 2 runs (433 atoms): 86 to 92 s each on 16 vCPUs (AMD EPYC).", "relaxations in r²SCAN and then in HSE06, in our DFT code (129 atoms): 66 s on 16 vCPUs (AMD EPYC).", "elastic bands in r²SCAN and then in HSE06, with their ends' relaxations, in our DFT code (129 atoms): 287 s on 16 vCPUs (AMD EPYC).", "HSE06 single point, in our DFT code (129 atoms): 77 s on 16 vCPUs (Intel Xeon).", "r²SCAN single points that test a closed shell against spin-polarised states, in our DFT code, 3 runs (129 to 433 atoms): 48 to 212 s each on 16 vCPUs (AMD EPYC)."]}